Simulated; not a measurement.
{"formula": "Rb4MgCdSn2", "space_group": "C2/m", "property": "relaxed structure and formation energy", "method": {"name": "r²SCAN", "program": "dft", "known_error": "On alloys and other crystals with few anions or none in our tests, it missed measured formation enthalpies by 0.05 eV per atom and volumes by 1.5% on average. Its competing phases and elements may have used any of our builds. Put on one zero, their energies agreed within 0.13 meV per atom in nine of ten, but about one magnetic run in fifty ended in another state."}, "notes": ["A learned potential took the relaxation's first steps, and DFT finished it. No distortion of lower symmetry was looked for, except any that an order of spins or orbitals brings, so the crystal may be unstable against one.", "The values with spin–orbit coupling rest on a further run, with no atom moved. All the others leave it out.", "The hull is built from a list of measured and predicted phases of these elements, in the same method. Most of those were relaxed by a learned potential and then loosely by DFT, which in a few left the potential's cell as it was.", "The formation energy is relative to bcc Rb, hcp Mg, hcp Cd and grey Sn.", "Our list of phases has no other structure of this formula, so none was compared."], "caution": "Some of these results are doubtful; see the notes after them.", "structure": {"cell": {"a": 8.902, "b": 11.492, "c": 6.648, "beta": 90.23}, "sites": [["Rb", "8j", 0.1393, 0.3303, 0.7468], ["Mg", "2a", 0, 0, 0], ["Cd", "2c", 0, 0, 0.5], ["Sn", "4i", 0.2507, 0, 0.7508]], "relaxed_in": "r²SCAN", "before_relaxation": {"source": "a calculated one from the Open Quantum Materials Database", "space_group": "C2/m", "cell": {"a": 8.935, "b": 11.505, "c": 6.673, "beta": 90.17}, "sites": [["Rb", "8j", 0.1397, 0.3285, 0.7483], ["Mg", "2a", 0, 0, 0], ["Cd", "2c", 0, 0, 0.5], ["Sn", "4i", 0.2533, 0, 0.751]]}}, "values": {"formation_energy_eV_per_atom": -0.258, "energy_above_hull_meV_per_atom": 0, "cohesive_energy_eV_per_atom": 1.79, "band_gap_eV": 0.39, "gap_is_direct": false, "least_direct_gap_eV": 0.6, "density_g_per_cm3": 3.5, "volume_Å3_per_atom": 42.51, "magnetic_order": "none", "formation_energy_with_spin_orbit_eV_per_atom": -0.259, "band_gap_with_spin_orbit_eV": 0.4, "least_direct_gap_with_spin_orbit_eV": 0.61, "dimensions_of_bonding": 3, "is_polar": false, "nearest_neighbours_Å": {"Cd–Sn": 2.78, "Mg–Sn": 2.78, "Rb–Rb": 3.9}, "neighbours": {"Rb": "7 Rb at 3.90 to 4.82 Å, 4 Sn (1 at 3.92, 2 at 3.97 and 1 at 3.99 Å), 2 Cd at 4.10 and 4.31 Å and 2 Mg at 4.11 and 4.34 Å", "Mg": "2 Sn at 2.78 Å (180° apart), 2 Cd at 3.32 Å and 8 Rb (4 at 4.11 and 4 at 4.34 Å)", "Cd": "2 Sn at 2.78 Å (180° apart), 2 Mg at 3.32 Å and 8 Rb (4 at 4.10 and 4 at 4.31 Å)", "Sn": "1 Cd at 2.78 Å, 1 Mg at 2.78 Å and 8 Rb (2 at 3.92, 4 at 3.97 and 2 at 3.99 Å)"}, "lowest_mixture_of_other_formulas": [{"formula": "Rb2CdSn", "space_group": "Cmcm", "share_of_atoms": 0.5, "formation_energy_eV_per_atom": -0.279, "structure_is_by_analogy": true}, {"formula": "Rb2MgSn", "space_group": "Cmcm", "share_of_atoms": 0.5, "formation_energy_eV_per_atom": -0.233, "structure_is_from": "OQMD"}], "energy_above_that_mixture_meV_per_atom": -2}, "notes_on_the_results": {"notes": ["With a gap as narrow as this crystal's, r²SCAN can put the wrong valley lowest, as it does in Ge.", "No moments survive from a start with parallel spins.", "The band gap is indirect, from the zone-boundary point k = (0, 1, 0) to Γ. The least direct gap lies at Γ. Here k is in the reciprocal axes of the conventional cell.", "In r²SCAN, a gap as narrow as this crystal's is often half the real one, or less."]}, "run_times": {"relaxation_and_ground_state": ["The learned potential PET-MAD, first guess at the structure, which DFT may not use (8 atoms): 15 s on 4 vCPUs (AMD EPYC).", "r²SCAN single point, 3 runs (8 atoms): from 16 s (36 k-points) to 32 s (192 k-points) on 4 vCPUs (Intel Xeon), summing to 68 s.", "r²SCAN relaxation, 2 runs (8 atoms): 11 s (60 k-points, 5 steps) and 13 s (144 k-points, 2 steps) on 16 vCPUs (Intel Xeon).", "r²SCAN single point with band energies (8 atoms, 72 k-points, bands at 127 k-points): 10 s on 16 vCPUs (Intel Xeon).", "r²SCAN single point with band energies (8 atoms, 72 k-points, bands at 10 k-points): 17 s on 4 vCPUs (Intel Xeon).", "r²SCAN+SOC single point with band energies (8 atoms, 36 k-points, bands at 11 k-points): 14 s on 16 vCPUs (Intel Xeon).", "Together these used 19 vCPU-minutes."]}}